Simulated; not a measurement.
{"formula": "Rb4PaU3S8", "space_group": "R-3m", "property": "band gap", "method": {"name": "HSE06, without phonons or spin–orbit coupling", "program": "dft", "known_error": "In our tests HSE06 left no gap in two magnets that are measured to have one of about 1 eV or more."}, "notes": ["The calculation keeps the crystal's symmetry, so it could miss a gap that needs orbitals or charges to order, or atoms to pair.", "The remaining notes are on the crystal's structure and ground state.", "Few compounds of Pa have been made, so a missing competing phase is likelier than usual.", "A partly filled 5f shell has several states in r²SCAN, and a calculation can end in one that is up to 0.1 eV per atom above the lowest, with another gap and another ranking of the magnetic orders.", "The ground state's moments on protactinium and uranium are the spins alone, without the orbital moments that spin–orbit coupling brings. The real moments on protactinium and uranium, and their order, may be quite different, or they may vanish.", "r²SCAN puts the filled 5f levels of protactinium and uranium too high and the empty ones too low, which can close a gap.", "r²SCAN+rVV10 can give a metal moments that are too large, or that the real one lacks, and can choose the wrong order."], "caution": "The crystal's structure or ground state is in some doubt; see the notes after the results.", "values": {"band_gap_eV": 0.0}, "structure": {"cell": {"a": 8.147, "c": 23.198}, "sites": [["Rb", "3a", 0, 0, 0], ["Rb", "9e", 0.5, 0, 0], ["Pa", "3b", 0, 0, 0.5], ["U", "9d", 0.5, 0, 0.5], ["S", "6c", 0, 0, 0.234], ["S", "18h", 0.1645, 0.8355, 0.5667]], "relaxed_in": "r²SCAN+rVV10", "starting_structure": "a calculated one from the Alexandria database"}, "ground_state": {"method": "r²SCAN+rVV10", "program": "dft", "energy_above_hull_meV_per_atom": 12, "band_gap_eV": 0.0, "band_gap_with_spin_orbit_eV": 0.0, "magnetic_order": "antiferromagnetic", "kind_of_order_is_decided_in_this_method": false}, "notes_on_the_results": {"notes": ["The remaining notes are on the crystal's structure and ground state.", "The magnetic order is undecided, since the lowest states are too close to rank with confidence.", "Spin–orbit coupling takes the ground state's density of states at the Fermi level from 0.39 to 0.53 per eV per atom."]}, "run_times": {"this_property": ["HSE06 single point with band energies, 3 runs (32 atoms, 25 k-points, bands at 5 k-points, spin-polarised): 26 to 58 min each on 32 vCPUs (Intel Xeon), summing to 1.9 h.", "PBEsol+U single point, with its SCF unconverged (32 atoms, 4 k-points, spin-polarised): 2.6 min on 16 vCPUs (Intel Xeon).", "PBEsol+U single point, 3 runs (32 atoms, 4 k-points, spin-polarised): 49 s to 10 min each on 4 vCPUs (Intel Xeon), summing to 12 min.", "PBEsol+U search for the lowest filling of the orbitals (32 atoms, 4 k-points, spin-polarised, light settings): 2.5 min on 4 vCPUs (Intel Xeon).", "HSE06 single point with band energies, with its SCF unconverged, 2 runs (32 atoms, 25 k-points, bands at 5 k-points, spin-polarised): 11 to 16 min each on 32 vCPUs (Intel Xeon).", "Together these used 75 vCPU-hours."]}}